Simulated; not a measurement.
{"material": "amorphous SiO₂/largely crystalline HfO₂ with an oxide layer of 75% La and 25% Mg", "family": "dipole layers between amorphous silica and largely crystalline hafnia", "design": {"dopant": "La", "codopant": "Mg", "share": 25}, "added_cations_1e14_per_cm2": {"La": 5.44, "Mg": 1.81}, "method": "Learned potentials made this structure. NEP89 quenched the two films, and PET-MAD relaxed them, and then, with every mass set to 25 u, melted the middle of the stack at 5000 K, held it at 3200 K for 4.5 ps, cooled it to 1400 K in 9 ps and then to 100 K, and relaxed it. r²SCAN at 500 eV (PAW, Γ point, dipole correction) then relaxed it for up to 12 steps, towards 0.12 eV/Å. Atoms tagged 0 stayed where the potentials put them, and those tagged 2 moved as one body. The undoped stacks' and crystalline oxides' values were calculated beforehand in the DFT code, with the same PAW files. A threshold shift is the vacuum step of a blank, which is the same stack with a layer of HfO₂, less this stack's.", "check_against_measurements": "This method missed its check: for six elements, differences between mean shifts were 0.32 V off, where 0.25 was allowed and predicting no change gives 0.44. That supports a large change's direction, and not its size. The other quantities are unchecked.", "limits": "There is no silicon channel, gate metal or fixed charge, and the layer was put at the interface by hand. The potentials have no explicit long-range electrostatics. PET-MAD's energies favour large dipoles more than r²SCAN's do, so it probably exaggerates differences between layers. The slab's free faces can set its gap. The melt's height is fixed by an assumed volume for each oxide, which the added thickness mostly repeats.", "note": "This is one small glass. Its step scatters from glass to glass by 0.6 to 1.2 V, depending on the layer, so only the mean of many is a prediction. A state's shares are as the DFT code divides it among the atoms, and another division would give other shares.", "zero_of_the_shifts": "The blank only adds HfO₂ to HfO₂, which should shift nothing, yet its vacuum step lies 0.26 ± 0.05 V from that of the stack with no layer, for an unknown cause. So the zero of these shifts is unsure by about that much, and those from the blank were mostly more negative than the measured ones.", "threshold_shift_of_all_cells_V": {"mean": -0.544, "standard_error": 0.069, "cells": 126, "mean_from_the_stack_with_no_layer": -0.279}, "r2SCAN": {"vacuum_step_hafnia_less_silica_eV": -0.666, "slab_gap_eV": 4.429, "highest_filled_state_shares": {"Si": 0.0, "O": 0.94, "Hf": 0.03, "La": 0.03, "Mg": 0.0}, "lowest_empty_state_shares": {"Si": 0.08, "O": 0.55, "Hf": 0.09, "La": 0.25, "Mg": 0.03}, "threshold_shift_V": -1.639, "largest_force_left_eV_per_angstrom": 0.117, "dopants": {"La": {"effective_coordination_number": 5.56, "oxygen_bond_angstrom": 2.435, "share_of_its_oxygens_on_Si": 0.36, "share_of_its_oxygens_on_Hf": 0.55}, "Mg": {"effective_coordination_number": 3.92, "oxygen_bond_angstrom": 2.022, "share_of_its_oxygens_on_Si": 0.5, "share_of_its_oxygens_on_Hf": 0.33}}, "Si_O_Si_bridges": 44, "oxygens_on_one_Si": 8, "O_O_bonds": 0}, "structure_from_the_learned_potentials": {"cell_angstrom": [10.5, 10.5, 29.0], "elements": "Si O Si Si Si O O Si O O Si O O O O O Si O Si O O O O Si O Si Si O O O O Si O O O Si Si Si O O O Si Si Si Si O Si O O O O O O Si O O Si O O O O O O O O O Si O O Si O O Hf Hf O O O O Hf O Hf O O O O O O O Hf O O O O Hf Hf O O O Hf Hf O O Hf Hf O O O Hf O O O O O O O Hf Hf O Hf O O O O O O O O Hf O Hf O Hf Hf O O Hf O Hf O Hf O Hf Hf O La O O O La O Mg O O La O La La La O Mg O O O", "tags": "0001010000011000011101010110001101000011101101101010110000110100111010112122212111221112112122221221222122112211222122111122111212112112212211111111111111111111111", "positions_angstrom": [[4.517, 4.554, 6.112], [3.075, 4.313, 6.806], [4.161, 9.939, 6.129], [8.03, 0.433, 12.412], [8.043, 7.101, 6.195], [1.385, 1.525, 13.679], [4.951, 3.144, 5.456], [3.866, 0.668, 8.61], [1.1, 3.578, 8.472], [8.564, 9.489, 8.561], [5.426, 1.963, 6.473], [8.686, 10.334, 11.067], [10.374, 3.645, 13.1], [9.339, 2.092, 8.2], [1.422, 2.11, 6.365], [8.844, 5.83, 5.598], [1.598, 0.598, 6.946], [4.941, 8.995, 12.229], [2.724, 0.573, 13.911], [9.232, 1.378, 12.945], [9.036, 8.365, 6.257], [3.958, 1.188, 12.948], [6.899, 2.22, 7.038], [9.931, 7.297, 11.752], [2.257, 0.732, 8.424], [4.132, 6.782, 10.057], [8.155, 9.186, 10.068], [7.51, 6.721, 7.693], [4.508, 1.939, 7.827], [8.569, 0.456, 6.304], [1.447, 4.718, 11.354], [2.057, 6.133, 10.932], [5.689, 4.797, 7.219], [3.52, 6.54, 11.658], [2.621, 10.382, 5.91], [6.006, 6.187, 7.991], [9.541, 4.578, 6.314], [8.461, 1.982, 6.819], [6.551, 9.12, 10.175], [5.53, 6.12, 9.561], [8.832, 7.826, 10.663], [9.264, 9.726, 7.093], [5.376, 1.866, 12.565], [5.842, 4.117, 13.322], [1.624, 3.633, 6.919], [0.962, 7.304, 11.144], [10.398, 2.153, 13.778], [5.227, 0.574, 5.658], [4.108, 8.352, 9.86], [0.638, 4.596, 6.055], [9.78, 2.362, 15.234], [5.017, 7.252, 7.271], [1.875, 2.64, 18.381], [5.021, 9.419, 10.686], [9.304, 4.631, 7.948], [4.519, 5.859, 5.121], [5.155, 7.275, 5.644], [0.322, 10.137, 7.138], [4.427, 0.378, 10.129], [2.764, 6.104, 9.451], [6.736, 7.377, 5.26], [4.752, 4.626, 14.374], [4.384, 8.617, 5.223], [4.37, 9.854, 7.769], [9.554, 5.71, 11.881], [9.799, 3.503, 10.428], [10.394, 4.364, 11.661], [8.979, 3.137, 5.797], [4.977, 7.85, 14.782], [10.008, 3.449, 8.833], [6.141, 2.479, 13.945], [6.583, 1.038, 11.88], [3.593, 2.996, 22.359], [1.861, 6.78, 19.683], [8.837, 1.585, 21.873], [3.596, 1.624, 23.833], [1.846, 4.114, 22.056], [7.06, 0.197, 19.893], [0.095, 2.999, 22.354], [7.117, 2.793, 20.17], [5.406, 1.421, 19.82], [3.498, 8.091, 20.194], [5.342, 1.585, 21.873], [3.591, 6.884, 23.804], [8.898, 2.666, 18.114], [0.146, 8.092, 20.16], [10.285, 9.546, 16.01], [1.848, 9.37, 22.045], [5.081, 6.913, 19.714], [3.675, 2.636, 20.267], [7.094, 4.444, 23.877], [10.406, 2.814, 20.231], [3.59, 4.442, 23.879], [0.097, 8.254, 22.325], [5.342, 5.592, 23.442], [8.842, 4.111, 22.062], [0.168, 0.256, 19.738], [3.6, 9.68, 23.863], [8.847, 0.329, 23.45], [0.072, 9.282, 18.035], [5.342, 4.112, 22.067], [0.096, 4.444, 23.872], [7.097, 8.25, 22.329], [3.588, 4.076, 18.779], [0.093, 6.884, 23.797], [5.339, 6.839, 21.851], [3.979, 0.228, 19.225], [9.023, 6.814, 19.755], [5.351, 9.368, 22.048], [1.846, 6.844, 21.846], [3.46, 6.977, 17.651], [5.667, 8.016, 18.066], [7.091, 1.626, 23.834], [0.098, 9.681, 23.863], [0.096, 1.625, 23.824], [8.969, 1.365, 19.72], [3.598, 8.251, 22.326], [7.091, 6.884, 23.805], [7.144, 3.816, 18.337], [1.987, 7.102, 14.892], [5.263, 2.647, 18.178], [8.854, 0.04, 18.051], [8.838, 6.84, 21.847], [7.1, 9.681, 23.868], [0.187, 4.898, 16.592], [1.846, 5.081, 18.512], [0.982, 7.441, 17.817], [1.845, 5.592, 23.435], [0.104, 5.554, 20.02], [7.091, 2.998, 22.36], [8.563, 5.199, 18.604], [7.196, 9.262, 18.474], [8.844, 5.592, 23.438], [1.878, 10.182, 17.994], [7.072, 7.767, 20.188], [5.349, 0.33, 23.452], [1.85, 1.587, 21.871], [0.049, 4.066, 18.599], [8.846, 9.369, 22.046], [1.849, 0.33, 23.449], [8.778, 8.035, 18.183], [2.044, 1.072, 19.543], [1.916, 6.057, 16.574], [3.576, 5.535, 20.156], [5.445, 6.166, 16.266], [2.27, 9.559, 13.626], [5.203, 3.384, 11.959], [7.676, 9.987, 13.669], [3.896, 9.393, 17.112], [7.58, 6.73, 15.368], [3.523, 8.012, 13.464], [9.808, 7.974, 13.18], [6.907, 3.96, 16.351], [6.901, 7.752, 13.488], [3.339, 0.726, 15.408], [4.64, 2.651, 15.857], [8.436, 0.503, 15.81], [8.812, 4.844, 15.157], [3.508, 4.466, 16.704], [0.675, 8.578, 14.496], [5.628, 5.202, 18.68], [7.115, 5.042, 13.199], [6.355, 10.35, 16.969]]}, "structure_after_r2SCAN": {"cell_angstrom": [10.5, 10.5, 29.0], "elements": "Si O Si Si Si O O Si O O Si O O O O O Si O Si O O O O Si O Si Si O O O O Si O O O Si Si Si O O O Si Si Si Si O Si O O O O O O Si O O Si O O O O O O O O O Si O O Si O O Hf Hf O O O O Hf O Hf O O O O O O O Hf O O O O Hf Hf O O O Hf Hf O O Hf Hf O O O Hf O O O O O O O Hf Hf O Hf O O O O O O O O Hf O Hf O Hf Hf O O Hf O Hf O Hf O Hf Hf O La O O O La O Mg O O La O La La La O Mg O O O", "tags": "0001010000011000011101010110001101000011101101101010110000110100111010112122212111221112112122221221222122112211222122111122111212112112212211111111111111111111111", "positions_angstrom": [[4.517, 4.554, 6.112], [3.075, 4.313, 6.806], [4.161, 9.939, 6.129], [8.056, 0.872, 12.316], [8.043, 7.101, 6.195], [1.395, 2.078, 13.623], [4.951, 3.144, 5.456], [3.866, 0.668, 8.61], [1.1, 3.578, 8.472], [8.564, 9.489, 8.561], [5.426, 1.963, 6.473], [8.672, 10.833, 10.913], [10.279, 4.097, 13.072], [9.339, 2.092, 8.2], [1.422, 2.11, 6.365], [8.844, 5.83, 5.598], [1.598, 0.598, 6.946], [4.833, 9.239, 12.28], [2.698, 1.084, 13.871], [9.26, 1.78, 12.912], [9.036, 8.365, 6.257], [3.973, 1.618, 12.901], [6.899, 2.22, 7.038], [10.006, 7.504, 11.81], [2.257, 0.732, 8.424], [4.171, 6.855, 10.039], [8.216, 9.502, 10.122], [7.51, 6.721, 7.693], [4.508, 1.939, 7.827], [8.569, 0.456, 6.304], [1.42, 4.898, 11.242], [2.097, 6.312, 10.923], [5.689, 4.797, 7.219], [3.602, 6.571, 11.603], [2.621, 10.382, 5.91], [6.006, 6.187, 7.991], [9.541, 4.578, 6.314], [8.461, 1.982, 6.819], [6.631, 9.345, 10.388], [5.531, 6.118, 9.546], [8.987, 8.276, 10.82], [9.264, 9.726, 7.093], [5.386, 2.335, 12.553], [5.809, 4.616, 13.266], [1.624, 3.633, 6.919], [1.079, 7.522, 11.299], [10.376, 2.617, 13.765], [5.227, 0.574, 5.658], [4.295, 8.424, 9.869], [0.638, 4.596, 6.055], [9.748, 2.823, 15.213], [5.017, 7.252, 7.271], [1.751, 3.197, 18.342], [5.042, 9.561, 10.737], [9.304, 4.631, 7.948], [4.519, 5.859, 5.121], [5.155, 7.275, 5.644], [0.322, 10.137, 7.138], [4.428, 0.465, 10.12], [2.732, 6.36, 9.402], [6.736, 7.377, 5.26], [4.728, 5.151, 14.312], [4.384, 8.617, 5.223], [4.37, 9.854, 7.769], [9.523, 5.966, 11.542], [9.789, 3.576, 10.424], [10.354, 4.605, 11.544], [8.979, 3.137, 5.797], [4.92, 8.451, 14.899], [10.008, 3.449, 8.833], [6.127, 2.985, 13.926], [6.594, 1.504, 11.87], [3.459, 3.562, 22.324], [1.741, 7.34, 19.667], [8.702, 2.152, 21.838], [3.461, 2.19, 23.798], [1.712, 4.68, 22.021], [6.945, 0.768, 19.847], [-0.04, 3.566, 22.319], [6.991, 3.353, 20.138], [5.286, 1.978, 19.796], [3.366, 8.656, 20.162], [5.208, 2.152, 21.838], [3.457, 7.45, 23.769], [8.788, 3.226, 18.084], [0.016, 8.66, 20.11], [10.178, 10.041, 15.963], [1.714, 9.937, 22.01], [4.947, 7.479, 19.672], [3.548, 3.193, 20.226], [6.96, 5.011, 23.842], [10.278, 3.384, 20.2], [3.456, 5.008, 23.844], [-0.037, 8.82, 22.29], [5.208, 6.158, 23.407], [8.708, 4.677, 22.027], [0.063, 0.828, 19.699], [3.466, 10.246, 23.828], [8.713, 0.896, 23.415], [-0.022, 9.844, 18.018], [5.208, 4.678, 22.032], [-0.038, 5.011, 23.836], [6.962, 8.817, 22.294], [3.479, 4.638, 18.759], [-0.041, 7.45, 23.762], [5.205, 7.405, 21.816], [3.88, 0.782, 19.182], [8.887, 7.378, 19.723], [5.217, 9.935, 22.012], [1.712, 7.41, 21.811], [3.393, 7.484, 17.704], [5.574, 8.575, 18.024], [6.957, 2.192, 23.799], [-0.036, 10.248, 23.828], [-0.038, 2.191, 23.789], [8.859, 1.926, 19.687], [3.464, 8.818, 22.291], [6.957, 7.451, 23.77], [7.036, 4.359, 18.316], [2.022, 7.669, 14.931], [5.15, 3.204, 18.145], [8.758, 0.594, 18.009], [8.704, 7.407, 21.812], [6.966, 10.247, 23.833], [0.099, 5.468, 16.557], [1.733, 5.631, 18.499], [0.92, 8.016, 17.78], [1.711, 6.158, 23.4], [-0.023, 6.128, 19.975], [6.957, 3.564, 22.325], [8.431, 5.76, 18.582], [7.093, 9.832, 18.436], [8.709, 6.158, 23.402], [1.769, 10.76, 17.937], [6.947, 8.348, 20.148], [5.215, 0.896, 23.416], [1.716, 2.154, 21.836], [-0.072, 4.628, 18.582], [8.712, 9.935, 22.01], [1.715, 0.896, 23.414], [8.672, 8.596, 18.149], [1.94, 1.631, 19.493], [1.843, 6.582, 16.587], [3.459, 6.087, 20.138], [5.364, 6.694, 16.288], [2.19, 10.079, 13.626], [5.192, 3.836, 11.918], [7.749, 10.348, 13.522], [3.802, 9.907, 17.059], [7.5, 7.199, 15.361], [3.438, 8.53, 13.63], [9.849, 7.984, 13.321], [6.809, 4.474, 16.327], [6.825, 8.169, 13.486], [3.305, 1.264, 15.364], [4.578, 3.205, 15.834], [8.354, 0.988, 15.744], [8.743, 5.334, 15.139], [3.401, 5.022, 16.662], [0.601, 9.027, 14.509], [5.526, 5.753, 18.672], [7.082, 5.547, 13.114], [6.269, 10.919, 16.916]]}, "run_times": ["melt and quench of 2 cells with the learned potential PET-MAD, 64 runs (163 atoms): 2,056 to 5,463 s each on 4 vCPUs (AMD EPYC, Intel Xeon).", "r²SCAN relaxation, 126 runs (163 atoms): 130 to 1,142 s each on 16 vCPUs (AMD EPYC, Intel Xeon).", "HSE06 single point, 4 runs (163 atoms): 418 to 1,018 s each on 16 vCPUs (AMD EPYC, Intel Xeon)."]}